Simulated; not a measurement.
{"material": "A free film of monoclinic (P2₁/c) Hf0.5Zr0.5O2 with (111) faces, 5 layers of cations thick, at -3% biaxial strain, bare", "series": ["A free film of monoclinic (P2₁/c) Hf0.5Zr0.5O2 with (111) faces, 5 layers of cations thick, bare. What changes is the strain.", "A free film of a compound in the phase monoclinic (P2₁/c) with (111) faces, 5 layers of cations thick, at -3% biaxial strain, bare. What changes is the compound.", "A free film of Hf0.5Zr0.5O2 with faces that come from the fluorite cube's {111}, 5 layers of cations thick, at -3% biaxial strain, bare. What changes is the phase and its face."], "method": "Plane-wave PAW DFT in VASP 6.6.1, with static nuclei and a 600 eV cutoff, on a neutral periodic film of Zr10Hf10O40 with 14 Å of vacuum and a dipole correction. It was cut from the crystal's r²SCAN+rVV10 structure (indexed on a cell of 5.107, 5.209 and 5.268 Å at 90.0°, 99.2° and 90.0°), with a face of 7.076 × 7.186 Å at 115.0°. Hf and Zr fill alternate planes, which cross the film. Energies are on a 1×2 k-mesh that is shifted off Γ. Levels are on a 2×2 one with Γ, which can miss a band's edge, and so are HSE06's energies, as differences from r²SCAN+rVV10's. One-shot HSE06 is HSE06's energy and levels on r²SCAN+rVV10's orbitals, without self-consistency. There is no vibrational energy, substrate or electrode. The learned potential PET-MAD, with an electrostatic term of ours, relaxed 534 arrangements of a face on 1 cut between the layers of cations, with the inside held, and then 10 whole films. It also relaxed 2 starts made from the forms that like films take at another thickness or strain, in a smaller cell or in a like compound, or from its own with Hf and Zr exchanged. With steps from PET-MAD, r²SCAN+rVV10 relaxed 2 structures, and this is the lowest that keeps the phase. The others ended +0.03 eV from it. No larger cell was searched, and no other phase unless this film or a like one fell into it. Every atom was free, with no symmetry. The other functionals' values are single points on that structure and on its crystal's. By our own marks, a film keeps its phase if at most a twentieth of its middle layers' bonds break, as few are new, and as vectors they lie within 0.42 Å of the crystal's on average. A bond that moves by over 1.2 Å counts as broken.", "known_errors": ["r²SCAN+rVV10's bare surface energies, as means over Wulff shapes, against 17 measured on oxides, nearly all by calorimetry on powders: 28% off on average (our mark is 25%), and 7 are too large in size; the changes between them are 79% off (mark 50%), and 37 of 49 go the right way. This missed our marks. The measurements disagree too: monoclinic ZrO2 has 3.45 J/m² by its heat of solution (Radha et al., 2009), and 1.93 by that of adsorbing water (Drazin and Castro, 2015).", "r²SCAN+rVV10's shifts of the outer atoms, against 18 from diffraction on TiO2, Al2O3, MgO and ZnO: 64% off on average (our mark is 40%), and 12 are too large in size; 16 of 18 have the right sign. This missed our marks.", "The crystals' ionisation energies in HSE06, one-shot or self-consistent, against 9 from photoemission on oxides and GaN: 7% off on average (our mark is 10%), and 3 are too large in size; the changes between them are 71% off (mark 50%), and 24 of 27 go the right way. This missed our marks.", "A search with twice the effort, from another seed, found a lower form, by over 0.02 J/m², in 0 of 40 bare films that keep their phase. The largest gain was 0.00 J/m², or 0% of their mean surface energy.", "The records give the forms so found, but a film with no such start may have missed as much.", "In PBEsol, Quantum ESPRESSO's energies for each area differ from VASP's by 1.1% on average, in 82 of our bare films.", "On average over the 306 of our bare Hf0.5Zr0.5O2 films that had both, one-shot HSE06 differs from self-consistent HSE06 by 0.2% in the energy for each area, +0.05 eV (+0.6%) in the ionisation energy and +0.13 eV (+2.4%) in the gap."], "thickness_at_the_crystal's_density_nm": 1.44, "r²SCAN+rVV10_phase": "Of the 56 bonds that its middle has as cut, it has broken 0, and it has made 0 new. As vectors they lie 0.35 Å from the crystal's. The coordination there is 6.5. So it keeps its phase.", "energies": {"about": "The film's energy over that of its crystal under the same strain, for the area of its two faces, so it's their mean.", "surface_energy_J_per_m2": {"r²SCAN+rVV10": 1.544, "r²SCAN": 1.288, "PBEsol": 1.249, "LDA": 1.519, "one-shot HSE06": 1.164, "spread_as_percent_of_the_main_value": 25}, "the_compound's_usual_phase": "monoclinic (P2₁/c)", "the_film's_energy_over_that_phase's_crystal_meV_per_cation": {"r²SCAN+rVV10": 512.0, "r²SCAN": 453.1, "PBEsol": 425.3, "LDA": 471.3, "one-shot HSE06": 411.6}, "its_own_crystal's_part_of_that_meV_per_cation": {"r²SCAN+rVV10": 67.9, "r²SCAN": 82.5, "PBEsol": 65.9, "LDA": 34.3, "one-shot HSE06": 76.8}}, "r²SCAN+rVV10_stress": {"about": "The film's stress beyond its crystal's, as the mean of its two faces. It's positive where a face would shrink, and x is along the cell's first axis.", "surface_stress_N_per_m": {"xx": 7.7, "yy": 2.71, "xy": -2.41}, "the_crystal's_own_GPa": {"xx": -13.38, "yy": -8.33, "xy": 2.41}}, "levels_eV": {"the_top's_vacuum_over_the_bottom's": {"r²SCAN+rVV10": -0.04, "r²SCAN": -0.04, "PBEsol": -0.03, "LDA": -0.04}, "about_the_edges": "Against the vacuum beside each face. The film's own edges are its last filled and first empty levels, wherever in the film they lie. The crystal's edges are those of the bulk, placed by the mean potential at the middle layers' cations, so they leave out surface states and confinement.", "the_film's_own_edges": {"r²SCAN+rVV10": {"top": {"ionisation_energy": 7.29, "electron_affinity": 2.69}, "bottom": {"ionisation_energy": 7.33, "electron_affinity": 2.73}, "gap": 4.6}, "one-shot HSE06": {"top": {"ionisation_energy": 8.03, "electron_affinity": 2.22}, "bottom": {"ionisation_energy": 8.07, "electron_affinity": 2.26}, "gap": 5.81}}, "the_crystal's_edges": {"r²SCAN+rVV10": {"top": {"ionisation_energy": 7.56, "electron_affinity": 2.89}, "bottom": {"ionisation_energy": 7.6, "electron_affinity": 2.92}, "gap": 4.68}, "one-shot HSE06": {"top": {"ionisation_energy": 8.31, "electron_affinity": 2.44}, "bottom": {"ionisation_energy": 8.34, "electron_affinity": 2.47}, "gap": 5.87}}}, "r²SCAN+rVV10_structure": {"about": "Coordinations are Hoppe's effective ones, with their weighted bond lengths. An anion's charge is Bader's, with its hydrogens'. A face's anions are those down to 1.2 Å under its outer layer of cations.", "space_group_within_0.05_A": "P1", "its_cut_leaves_two_like_faces": true, "the_crystal": {"coordination": 6.7, "bond_A": 2.116, "bader_charge_e": 2.66, "anions": ["4 O on 3 cations at 2.09 Å, -1.31 e", "4 O on 4 cations at 2.17 Å, -1.35 e"]}, "layers_of_cations_from_the_top": {"coordination": [5.5, 6.5, 6.5, 6.5, 5.5], "bond_A": [2.096, 2.11, 2.111, 2.11, 2.094], "bader_charge_e": [2.63, 2.67, 2.67, 2.67, 2.63]}, "spacings_between_them_A": [2.895, 2.922, 2.925, 2.892], "their_changes_from_the_crystal's_percent": [0.3, 1.2, 1.3, 0.2], "each_face's_anions_and_any_foreign_ones_inside": {"top": ["2 O on 2 cations at 2.00 Å, -1.27 e", "4 O on 3 cations at 2.13 Å, -1.33 e", "2 O on 4 cations at 2.19 Å, -1.34 e"], "bottom": ["2 O on 2 cations at 2.00 Å, -1.26 e", "4 O on 3 cations at 2.14 Å, -1.33 e", "2 O on 4 cations at 2.19 Å, -1.34 e"]}, "cell_A": [[7.076, 0.0, 0.0], [-3.036, 6.514, 0.0], [0.0, 0.0, 27.8]], "fractional_positions": {"O": "0.3616 0.2647 0.7482; 0.9639 0.3430 0.7413; 0.5108 0.9290 0.7378; 0.9591 0.8581 0.7319; 0.1638 0.6749 0.6893; 0.5851 0.5802 0.6878; 0.6989 0.2461 0.6745; 0.1196 0.1819 0.6739; 0.7400 0.9346 0.6436; 0.3284 0.0045 0.6391; 0.8711 0.5978 0.6293; 0.3035 0.5162 0.6242; 0.5127 0.3393 0.5853; 0.9418 0.2456 0.5804; 0.4853 0.8530 0.5729; 0.0704 0.9134 0.5692; 0.1031 0.6015 0.5377; 0.6865 0.6694 0.5352; 0.2287 0.2695 0.5223; 0.6594 0.1874 0.5192; 0.8692 0.0057 0.4819; 0.3019 0.9186 0.4769; 0.8444 0.5200 0.4669; 0.4335 0.5885 0.4633; 0.4674 0.2770 0.4318; 0.0443 0.3356 0.4291; 0.5895 0.9439 0.4187; 0.0156 0.8539 0.4156; 0.2252 0.6769 0.3770; 0.6593 0.5914 0.3704; 0.2025 0.1839 0.3629; 0.8009 0.2579 0.3563; 0.4130 0.0085 0.3283; 0.8378 0.9443 0.3259; 0.3632 0.5171 0.3121; 0.9481 0.6137 0.3113; 0.5730 0.3391 0.2695; 0.0187 0.2586 0.2608; 0.5648 0.8417 0.2605; 0.1835 0.9284 0.2518", "Hf": "0.2777 0.9992 0.7135; 0.7995 0.0461 0.7127; 0.6198 0.6586 0.6109; 0.1711 0.7168 0.6073; 0.9771 0.3264 0.5042; 0.5261 0.3859 0.5019; 0.3357 0.9965 0.4015; 0.8819 0.0495 0.3957; 0.6805 0.6514 0.2972; 0.2568 0.7427 0.2944", "Zr": "0.2785 0.4492 0.7083; 0.8487 0.5373 0.7045; 0.6503 0.1431 0.6046; 0.1938 0.1941 0.5996; 0.0059 0.8069 0.4991; 0.5523 0.8634 0.4968; 0.3592 0.4732 0.3936; 0.9085 0.5306 0.3903; 0.7325 0.1448 0.2869; 0.2495 0.1872 0.2865"}}, "run_times": ["a crystal's r²SCAN+rVV10 relaxation in VASP, with steps from PET-MAD, 5 runs (12 to 24 atoms): 246 to 776 s each on 16 vCPUs (AMD EPYC, Intel Xeon).", "a crystal's r²SCAN+rVV10 relaxation in VASP, with steps from PET-MAD (12 atoms): 1,353 s on 8 vCPUs (AMD EPYC).", "a search of the faces with the learned potential PET-MAD, 2 runs (60 atoms): 212 to 546 s each on 16 vCPUs (AMD EPYC).", "a film's r²SCAN+rVV10 relaxation in VASP, with steps from PET-MAD, 2 runs (60 atoms): 493 to 1,130 s each on 16 vCPUs (AMD EPYC).", "relaxations with the learned potential PET-MAD (60 atoms): 62 s on 8 vCPUs (AMD EPYC).", "a film's single points in VASP, in r²SCAN+rVV10, r²SCAN, PBEsol and the LDA, with Bader's charges by critic2 (60 atoms): 1,174 s on 16 vCPUs (AMD EPYC).", "a film's one-shot HSE06 single point in VASP, after one in r²SCAN+rVV10 (60 atoms): 1,148 s on 16 vCPUs (AMD EPYC).", "a crystal's single points in VASP, in r²SCAN+rVV10, r²SCAN, PBEsol and the LDA, with Bader's charges by critic2, 2 runs (12 atoms): 259 to 268 s each on 8 vCPUs (AMD EPYC).", "a crystal's one-shot HSE06 single point in VASP, after one in r²SCAN+rVV10, 3 runs (12 atoms): 210 to 303 s each on 8 vCPUs (AMD EPYC).", "a crystal's single points in VASP, in r²SCAN+rVV10, r²SCAN, PBEsol and the LDA, with Bader's charges by critic2 (12 atoms): 322 s on 16 vCPUs (AMD EPYC)."]}